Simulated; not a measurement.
{"formula": "AmO2", "space_group": "Fm-3m", "property": "plasma frequency and Fermi velocity", "method": {"name": "r²SCAN", "program": "The DFT code and BoltzTraP2 26.3.1", "known_error": "In our tests on 28 metals, its plasma frequencies missed the measured ones by 13% in the median and were mostly too high, most of all in the magnets Fe and FeSn, at 1.7 and 2.6 times the measured."}, "notes": ["BoltzTraP2 interpolated the bands from 165 irreducible k-points. The sums over the Fermi surface are at 300 K, without spin–orbit coupling. The plasma frequency is Drude's, unscreened. All electrons are taken to have one mean free path λ, which isn't calculated. Correlations that make electrons heavier are left out.", "In reality an actinide's 5f bands are much changed by spin–orbit coupling and by correlation, which are left out, so these figures are only a rough guide wherever those bands reach the Fermi level.", "These are the figures of the magnetic order that is given, and can change much with that order.", "The remaining notes are on the crystal's structure and ground state.", "Nearly all the compounds of Am from which the hull is built are copies of like elements' compounds, so a missing competing phase is likelier than usual.", "A partly filled 5f shell has several states in r²SCAN, and a calculation can end in one that is up to 0.1 eV per atom above the lowest, with another gap and another ranking of the magnetic orders. In our tests against measurement, r²SCAN bound trivalent americium too weakly, by about 0.8 eV for each Am atom, and tetravalent by 0.4. So it can make americium divalent where it really isn't.", "r²SCAN can give a metal moments that are too large, or that the real one lacks, and can choose the wrong order."], "caution": "The crystal's structure or ground state is in some doubt; see the notes after the results.", "values": {"plasma_frequency_eV": 3.1, "rms_fermi_velocity_1e5_m_per_s": 2.62, "resistivity_times_mean_free_path_1e-16_ohm_m2": 13.5, "spin_polarisation_of_current_percent": 100}, "structure": {"cell": {"a": 5.382}, "sites": [["Am", "4a", 0, 0, 0], ["O", "8c", 0.25, 0.25, 0.25]], "relaxed_in": "r²SCAN", "starting_structure": "a measured one from the Crystallography Open Database"}, "ground_state": {"method": "r²SCAN", "program": "dft", "energy_above_hull_meV_per_atom": 0, "magnetic_order": "ferromagnetic"}, "notes_on_the_results": {"notes": ["The mean plasma frequency is 3.10 eV for the majority spin and 0.00 eV for the minority spin, which add in squares. In these sums the two spins have 0.69 and 0.00 states per eV and atom. With one relaxation time, the current's spin polarisation is 100%, in favour of the majority spin.", "The remaining notes are on the crystal's structure and ground state.", "The ground state's moments on americium are the spins alone, without the orbital moments that spin–orbit coupling brings. The real moments on americium, and their order, may be quite different, or they may vanish.", "r²SCAN puts the filled 5f levels of americium too high and the empty ones too low, which can close a gap, and then makes its magnetic order unreliable. Such salts are usually insulators, so the real crystal may well have a gap.", "Spin–orbit coupling takes the ground state's density of states at the Fermi level from 0.70 to 0.87 per eV per atom. So large a change may come from a sharp peak, and is then unreliable."]}, "run_times": {"this_property": ["r²SCAN single point with band energies, 3 runs (3 atoms, 5,488 k-points, spin-polarised): from 14 s (bands at 72 k-points) to 22 s (bands at 320 k-points) on 4 vCPUs (AMD EPYC), summing to 58 s.", "BoltzTraP2, band interpolation and Boltzmann transport, 2 runs (3 atoms, 3 bands): 4 s (72 irreducible k-points) and 4 s (165 irreducible k-points) on 4 vCPUs (Intel Xeon).", "Together these used 4.4 vCPU-minutes."]}}